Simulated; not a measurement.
{"formula": "MgIn4", "space_group": "C2", "property": "Bader charges", "method": {"name": "r²SCAN, with Bader's analysis of the density", "program": "our DFT code", "known_error": "In our tests on over 100 crystals, our DFT code's and VASP's mean charges of an element differed by 0.01 e in the median, and by about 0.3 e at most, in perchlorates, where our DFT code's match a calculation with all the electrons."}, "notes": ["Sites are numbered by element in the order of the structure's list, and are given only where an element's atoms differ by 0.05 e or more.", "A Bader charge is not an oxidation state: in a salt it's usually smaller, and in an alloy it also counts how the atoms share the space.", "Our own script averages the atoms' charges, and gives any maximum of the density on a bond between two like atoms of a non-metal or metalloid to those atoms.", "Electrons between the atoms, as in an electride, count as an atom's unless the density has a maximum there."], "structure": {"cell": {"a": 11.19, "b": 5.338, "c": 9.076, "beta": 106.9}, "sites": [["Mg", "4c", 0.2485, 0, 0.2541], ["In", "2a", 0, 0.1746, 0], ["In", "2b", 0, 0.4355, 0.5], ["In", "4c", 0.0043, 0.702, 0.2077], ["In", "4c", 0.168, 0.9761, 0.5445], ["In", "4c", 0.2609, 0.0043, 0.9091]], "relaxed_in": "r²SCAN", "starting_structure": "a calculated one from the Alexandria database"}, "values": {"mean_charges_e": {"Mg": 1.45, "In": -0.36}, "charges_of_unlike_sites_e": {"In1": -0.24, "In2": -0.36, "In3": -0.25, "In4": -0.38, "In5": -0.51}, "mean_basin_volumes_Å3": {"Mg": 8.1, "In": 30.4}}, "ground_state": {"method": "r²SCAN", "program": "our DFT code", "energy_above_hull_meV_per_atom": 47, "magnetic_order": "none"}, "notes_on_the_results": {"notes": ["The remaining notes are on the crystal's structure and ground state.", "Another structure of this formula, one built by analogy with a form of Mg₄TlIn₁₅, in space group P4/mmm, lies 24 meV per atom below the crystal."]}, "run_times": {"this_property": ["Our DFT code, r²SCAN single point with Bader charges (10 atoms, 384 k-points): 19 s on 16 vCPUs (Intel Xeon)."]}}